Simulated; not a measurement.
{"formula": "Sc2Rh4GaSn", "space_group": "R-3m", "property": "magnetic ground state among collinear orders", "method": {"name": "r²SCAN", "program": "dft", "known_error": "On metals with no moment on V to Ni or in an f shell in our tests, it told rightly whether a magnet has a net moment or is an antiferromagnet in 4 of 7, gave moments to 7 of 18 that have no magnetic order, and made weak magnets' moments several times too large. Its competing phases and elements may have used any of our builds. Put on one zero, their energies agreed within 0.13 meV per atom in nine of ten, but about one magnetic run in fifty ended in another state."}, "notes": ["The moments are spins alone, and a site's is that within a sphere whose radius is about 0.4 of its atom's shortest bond.", "A label such as Rh1 counts that element's sites, in the structure's order.", "The values with spin–orbit coupling rest on a further run, with no atom moved and the spins started along c. All the others leave it out.", "The polarisation is averaged over about 0.1 eV.", "This is the lowest state found from seven collinear starts."], "caution": "Some of these results are doubtful; see the notes after them.", "values": {"magnetic_order": "ferromagnetic", "kind_of_order_is_decided_in_this_method": false, "net_moment_μB_per_formula_unit": 0.47, "magnetisation_T": 0.043, "site_moments_μB": {"Rh1": 0.13, "Rh2": 0.1}, "spin_polarisation_at_fermi_level_percent": 40, "with_spin_orbit": {"sizes_of_spin_moments_μB": {"Rh": 0.13}, "net_spin_moment_μB_per_formula_unit": 0.55}, "without_it_on_the_same_k_points": {"sizes_of_spin_moments_μB": {"Rh": 0.16}, "net_spin_moment_μB_per_formula_unit": 0.66}}, "structure": {"cell": {"a": 4.452, "c": 21.837}, "sites": [["Sc", "6c", 0, 0, 0.2523], ["Rh", "6c", 0, 0, 0.1226], ["Rh", "6c", 0, 0, 0.3732], ["Ga", "3a", 0, 0, 0], ["Sn", "3b", 0, 0, 0.5]], "relaxed_in": "r²SCAN", "starting_structure": "a calculated one from the Alexandria database"}, "ground_state": {"method": "r²SCAN", "program": "dft", "energy_above_hull_meV_per_atom": 26}, "notes_on_the_results": {"notes": ["Its moments are too faint for the states to be ranked, so the kind of order isn't decided.", "DFT often gives a metal weak moments that the real one lacks, so this one's may not be real.", "Its states at the Fermi level have no value with spin–orbit coupling, since the ground state and the further runs with it and without it don't all have the same net moment, which may or may not be the coupling's doing."]}}